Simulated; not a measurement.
{"formula": "CuScS2", "space_group": "P2/m", "property": "orbital make-up of the electronic states", "method": {"name": "r²SCAN, with Löwdin's projections of the states", "program": "our DFT code", "known_error": "In our tests on 61 crystals, our DFT code and VASP agreed within 0.05 eV on a centre and 1 point on a share nine times in ten, but another choice of orbitals often changes a share by 10 to 60% of itself, and typically moves a centre by 0.1 eV, or by 0.3 for an early metal's d and 0.7 for a metal's p."}, "notes": ["Our DFT code projects the states on free atoms' orbitals, made orthogonal by Löwdin's method, and our own script averages over energy, so counts and shares are approximate.", "A shell's centre is the mean energy of the middle 80% of its filled states, over all its element's atoms, and its marks are the means around their 10% and 90% points. Its count includes its share of the bonds, so a formally empty shell has one too.", "Energies are from the valence-band top, and states are counted down to −12 eV, or −17 for Sc 3d and S 3p. A shell may have gaps between its marks, so its centre is a mean and needn't be a level. Weight in a distant band can pull a mark far out, and the centre too.", "The shares of the highest filled and the lowest empty state are means over any states that are degenerate with them. Those within 0.3 eV can differ, since a flatter band nearby can outweigh that state.", "The rest of the states lies in shells that aren't named, such as most elements' outer s, or in no orbital, as between the atoms. Most metals' empty p shells aren't projected on, so their neighbours' counts and shares take in part of that weight.", "The d shell of Sc is wide enough to take in part of the neighbours' states, so its weight in the filled states can be too high.", "The remaining notes are on the crystal's structure and ground state.", "r²SCAN puts Cu's and Ag's filled d levels too high, so such a compound's gap is typically 0.6 to 1.1 eV too narrow, and can close."], "values": {"filled_shells": {"Cu 3d": {"electrons_per_atom": 9.7, "centre_eV": -2.19, "lower_mark_eV": -4.1, "upper_mark_eV": -0.9}, "Sc 3d": {"electrons_per_atom": 1.7, "centre_eV": null, "lower_mark_eV": null, "upper_mark_eV": -1.1}, "S 3p": {"electrons_per_atom": 4.9, "centre_eV": -3.65, "lower_mark_eV": -5.5, "upper_mark_eV": -1.0}}, "shares_within_0.3_eV_of_the_valence_band_top_percent": {"S 3p": 56, "Cu 3d": 37, "Sc 3d": 3, "the rest": 3}, "shares_within_0.3_eV_of_the_conduction_band_bottom_percent": {"Sc 3d": 78, "S 3p": 7, "Cu 3d": 5, "the rest": 9}, "shares_of_the_highest_filled_state_percent": {"S 3p": 61, "Cu 3d": 37, "the rest": 2}, "shares_of_the_lowest_empty_state_percent": {"Sc 3d": 82, "S 3p": 4, "Cu 3d": 4, "the rest": 10}}, "structure": {"cell": {"a": 6.049, "b": 3.728, "c": 6.44, "beta": 90.01}, "sites": [["Cu", "2m", 0.3839, 0, 0.3239], ["Sc", "1a", 0, 0, 0], ["Sc", "1f", 0, 0.5, 0.5], ["S", "2m", 0.238, 0, 0.667], ["S", "2n", 0.2416, 0.5, 0.165]], "relaxed_in": "r²SCAN", "starting_structure": "a calculated one from the Alexandria database"}, "ground_state": {"method": "r²SCAN", "program": "our DFT code", "energy_above_hull_meV_per_atom": 0, "magnetic_order": "none"}, "notes_on_the_results": {"notes": ["Part of Sc 3d lies far down, among the s bands, which pull its lower mark down to −9.9 eV, and can pull its centre too, which comes out at −3.46 eV, so neither is given as a value."]}, "run_times": {"this_property": ["Our DFT code, r²SCAN single point with density of states (8 atoms, 200 k-points, 1,215-point k-mesh for the density of states): 16 s on 16 vCPUs (AMD EPYC)."]}}